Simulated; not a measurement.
{"formula": "C17H16O3", "space_group": "P-1", "property": "relaxed structure and formation energy", "method": {"name": "r²SCAN+rVV10", "program": "dft", "known_error": "On molecular and organic crystals with hydrogen in our tests, none with a Hubbard U, it put 14 formation energies 0.1 eV per atom below their measured enthalpies, and made volumes 5% too small, on average. Its competing phases and elements may have used any of our builds. Put on one zero, their energies agreed within 0.13 meV per atom in nine of ten, but about one magnetic run in fifty ended in another state."}, "notes": ["The hull is built from a list of measured and predicted phases of these elements, in the same method. Most of those were relaxed by a learned potential and then loosely by DFT, which in a few left the potential's cell as it was.", "The formation energy leaves out zero-point energy, which matters with so much hydrogen.", "The cohesive energy is relative to free atoms, and not to free molecules.", "An organic compound can lie far above the hull and still keep, since its bonds change only over high barriers.", "The groups are judged by their atoms' distances, and leave out bonds to metals.", "A label such as C1 counts that element's sites, in the structure's order.", "The formation energy is relative to graphite, H₂ molecules and O₂ molecules.", "Our list of phases has no other structure of this formula, so none was compared.", "In a crystal of molecules, the gap in r²SCAN+rVV10 was typically 35 to 45% narrower than by G₀W₀ in our tests."], "values": {"formation_energy_eV_per_atom": -0.141, "energy_above_hull_meV_per_atom": 216, "cohesive_energy_eV_per_atom": 5.06, "band_gap_eV": 2.19, "gap_is_direct": false, "least_direct_gap_eV": 2.21, "density_g_per_cm3": 1.36, "volume_Å3_per_atom": 9.13, "magnetic_order": "none", "covalent_groups_of_non_metals_per_formula_unit": {"C17H16O3": 1}, "dimensions_of_bonding": 0, "is_polar": false, "nearest_neighbours_Å": {"C–H": 1.08, "C–O": 1.24, "C–C": 1.35}, "neighbours": {"C1, C2, C3, C5, C6, C7, C8, C10, C13 and C15": "1 H at 1.08 to 1.09 Å and 2 C at 1.35 to 1.47 Å (C–C–C 120 to 126°)", "C4 and C11": "3 C at 1.39 to 1.47 Å", "C9, C14 and C16": "1 O at 1.24 to 1.35 Å and 2 C at 1.38 to 1.47 Å", "C12 and C17": "3 H at 1.09 Å and 1 O at 1.43 Å", "H1, H2, H3, H4, H5, H6, H7, H8, H9, H10, H11, H12, H13, H14, H15 and H16": "1 C at 1.08 to 1.09 Å", "O1": "1 C at 1.24 Å", "O2 and O3": "2 C at 1.35 to 1.43 Å (117° apart)"}, "lowest_mixture_of_other_formulas": [{"formula": "C", "share_of_atoms": 0.403}, {"formula": "CH4", "space_group": "I-43m", "share_of_atoms": 0.347, "formation_energy_eV_per_atom": -0.258, "structure_is_from": "the Materials Project"}, {"formula": "H2O", "space_group": "R-3", "share_of_atoms": 0.25, "formation_energy_eV_per_atom": -1.067, "structure_is_from": "the Materials Project"}], "energy_above_that_mixture_meV_per_atom": 216}, "structure": {"cell": {"a": 7.058, "b": 9.7, "c": 10.743, "alpha": 104.05, "beta": 108.61, "gamma": 98.01}, "sites": [["C", "2i", 0.0352, 0.4368, 0.2414], ["C", "2i", 0.0444, 0.3706, 0.8578], ["C", "2i", 0.087, 0.5794, 0.2397], ["C", "2i", 0.1494, 0.6586, 0.8562], ["C", "2i", 0.1662, 0.8536, 0.7433], ["C", "2i", 0.2181, 0.8061, 0.8545], ["C", "2i", 0.2253, 0.4649, 0.9561], ["C", "2i", 0.229, 0.9358, 0.5102], ["C", "2i", 0.2482, 0.0064, 0.756], ["C", "2i", 0.2493, 0.9752, 0.3984], ["C", "2i", 0.2613, 0.0424, 0.6329], ["C", "2i", 0.2648, 0.0652, 0.172], ["C", "2i", 0.2762, 0.6087, 0.9571], ["C", "2i", 0.3015, 0.1216, 0.4071], ["C", "2i", 0.3149, 0.1908, 0.6423], ["C", "2i", 0.3347, 0.2311, 0.5316], ["C", "2i", 0.3923, 0.4831, 0.647], ["H", "2i", 0.0074, 0.259, 0.8593], ["H", "2i", 0.0679, 0.779, 0.6427], ["H", "2i", 0.139, 0.3981, 0.3168], ["H", "2i", 0.1023, 0.0092, 0.1346], ["H", "2i", 0.1903, 0.8207, 0.5006], ["H", "2i", 0.2315, 0.6515, 0.3142], ["H", "2i", 0.2283, 0.8917, 0.3049], ["H", "2i", 0.2467, 0.4668, 0.6632], ["H", "2i", 0.2904, 0.1255, 0.1034], ["H", "2i", 0.3256, 0.4254, 0.0321], ["H", "2i", 0.3308, 0.8821, 0.9505], ["H", "2i", 0.3359, 0.2719, 0.7377], ["H", "2i", 0.3599, -0.0146, 0.1767], ["H", "2i", 0.4169, 0.684, 0.0337], ["H", "2i", 0.4247, 0.5853, 0.6246], ["H", "2i", 0.4831, 0.5157, 0.2604], ["O", "2i", 0.3093, 0.1028, 0.8689], ["O", "2i", 0.3226, 0.1707, 0.3044], ["O", "2i", 0.3824, 0.3705, 0.5296]], "relaxed_in": "r²SCAN+rVV10", "before_relaxation": {"source": "a measured one from the Crystallography Open Database", "space_group": "P-1", "cell": {"a": 7.327, "b": 9.892, "c": 10.767, "alpha": 102.41, "beta": 109.25, "gamma": 98.95}, "sites": [["C", "2i", 0.0262, 0.4364, 0.244], ["C", "2i", 0.0452, 0.3731, 0.8551], ["C", "2i", 0.0793, 0.5764, 0.2427], ["C", "2i", 0.1528, 0.655, 0.8531], ["C", "2i", 0.1683, 0.8526, 0.7441], ["C", "2i", 0.2203, 0.8022, 0.8524], ["C", "2i", 0.2209, 0.4631, 0.9524], ["C", "2i", 0.2308, 0.9408, 0.5124], ["C", "2i", 0.2493, 0.0037, 0.7567], ["C", "2i", 0.2511, 0.9826, 0.4015], ["C", "2i", 0.2628, 0.0429, 0.6337], ["C", "2i", 0.2677, 0.0778, 0.1756], ["C", "2i", 0.2745, 0.604, 0.9532], ["C", "2i", 0.3014, 0.1254, 0.4097], ["C", "2i", 0.3145, 0.1877, 0.6423], ["C", "2i", 0.3332, 0.2301, 0.5326], ["C", "2i", 0.3952, 0.4768, 0.6459], ["H", "2i", 0.0094, 0.2766, 0.855], ["H", "2i", 0.0779, 0.7908, 0.6575], ["H", "2i", 0.1118, 0.4022, 0.3113], ["H", "2i", 0.1277, 0.0262, 0.1438], ["H", "2i", 0.195, 0.8421, 0.5055], ["H", "2i", 0.2013, 0.6381, 0.3089], ["H", "2i", 0.2302, 0.9123, 0.3193], ["H", "2i", 0.2697, 0.4598, 0.6609], ["H", "2i", 0.2849, 0.1289, 0.1101], ["H", "2i", 0.3058, 0.4282, 0.0194], ["H", "2i", 0.3097, 0.8678, 0.9373], ["H", "2i", 0.337, 0.2577, 0.725], ["H", "2i", 0.3519, 0.0098, 0.1825], ["H", "2i", 0.3942, 0.666, 0.0219], ["H", "2i", 0.4203, 0.5701, 0.6289], ["H", "2i", 0.4951, 0.5246, 0.2726], ["O", "2i", 0.3085, 0.0955, 0.8677], ["O", "2i", 0.3239, 0.178, 0.3076], ["O", "2i", 0.3816, 0.3677, 0.5299]]}}, "measured": ["Measured at 173 K: a = 7.327 Å, b = 9.892 Å, c = 10.767 Å, α = 102.41°, β = 109.25° and γ = 98.95° (Umesha et al., Acta Crystallographica E, 2014; COD 2239379). The relaxed volume is 5.8% smaller. In the measured cell, the relaxed fractional coordinates put every atom but H within 0.12 Å of its measured place, and every H within 0.26 Å. A measured place of H is often rough, above all where it was found with X-rays, which hardly see H and put it too near the atom that it is bonded to."], "notes_on_the_results": {"notes": ["DFT reaches this structure both by itself and after a learned potential has taken the relaxation's first steps. No distortion of lower symmetry was looked for, except any that an order of spins or orbitals brings, so the crystal may be unstable against one.", "Its volume ends 6% smaller than in the measured structure from which it began. The calculation leaves out thermal and zero-point expansion.", "The strongest bonds, judged by their lengths, form separate C₁₇H₁₆O₃ groups, and the shortest contact between those is H–H at 2.05 Å. Between atoms other than H it is O–O at 3.12 Å.", "No moments survive from a start with parallel spins.", "The band gap is indirect, from a point near k = (0.33, −0.13, 0.25) to a point near k = (0.24, 0.39, −0.29). The least direct gap lies at a point near k = (0.27, 0.36, −0.32). Here k is in the reciprocal axes of the conventional cell."]}, "run_times": {"relaxation_and_ground_state": ["The learned potential PET-MAD, first guess at the structure, which DFT may not use (72 atoms): 45 s on 4 vCPUs (AMD EPYC).", "r²SCAN+rVV10 single point, 2 runs (72 atoms, spin-polarised): 23 s (12 k-points) and 26 s (18 k-points) on 16 vCPUs (Intel Xeon).", "r²SCAN+rVV10 relaxation, 4 runs (72 atoms): from 15 s (18 k-points, 2 steps) to 79 s (12 k-points, 14 steps) on 16 vCPUs (Intel Xeon), summing to 2.6 min.", "r²SCAN+rVV10 single point with band energies, 3 runs (72 atoms, 18 k-points): from 14 s (bands at 47 k-points) to 61 s (bands at 78 k-points) on 16 vCPUs, summing to 1.7 min.", "Together these used 84 vCPU-minutes."]}}